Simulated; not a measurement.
{"formula": "AlP", "space_group": "F-43m", "property": "phonon-limited carrier mobility", "of": {"carriers": "holes"}, "method": {"name": "Iterated Boltzmann equation with all phonons and electron–phonon matrix elements in PBEsol at the structure given, dipoles and quadrupoles included, on bands that our own script fitted to HSE06's, with spin–orbit coupling in the bands but not in the permittivities", "program": "ABINIT 10.8.3, and our DFT code for HSE06's bands", "known_error": "It leaves out defects, dopants and two-phonon scattering, and in our tests on ten mobilities it gave 0.7 to 3.2 times the measured value, and typically 1.7 times."}, "notes": ["The remaining notes are on the crystal's structure and ground state.", "The gap in r²SCAN is typically 20 to 30% too narrow, by our tests."], "caution": "Some of these results are doubtful; see the notes after them.", "structure": {"cell": {"a": 5.479}, "sites": [["Al", "4a", 0, 0, 0], ["P", "4c", 0.25, 0.25, 0.25]], "relaxed_in": "r²SCAN", "starting_structure": "a measured one from the Crystallography Open Database"}, "values": {"drift_mobility_300K_cm2_per_V_s": 110, "weighted_mobility_300K_cm2_per_V_s": 210, "diffusion_coefficient_300K_cm2_per_s": 2.8, "momentum_relaxation_time_300K_fs": 42, "acoustic_branches_share_of_resistance_to_nearest_5_percent": 35, "conductivity_mass_300K_in_electron_masses": 0.69, "density_of_states_mass_of_all_valleys_300K_in_electron_masses": 1.6, "effective_density_of_states_300K_1e19_per_cm3": 4.9, "modelled_seebeck_coefficient_at_1e18_per_cm3_300K_microvolt_per_K": 520, "modelled_highest_power_factor_300K_microwatt_per_cm_K2": 30, "electronic_permittivity": 7.3, "static_permittivity": 9.5, "highest_phonon_energy_meV": 61}, "measured": ["The measured static permittivity is 9.8 (quoted on the web site cleanroom.byu.edu).", "The measured electronic permittivity is 7.54, at 300 K (quoted by Skelton et al., arXiv:2005.00277, 2020).", "A static permittivity can change greatly with temperature where a phonon is soft."], "ground_state": {"method": "r²SCAN", "program": "our DFT code", "energy_above_hull_meV_per_atom": 0, "magnetic_order": "none"}, "notes_on_the_results": {"notes": ["The power factor isn't converged with the carriers' mesh of wavevectors.", "The holes lie in one valley at Γ. The band nearest the gap holds 88% of the holes, and the next bands hold the rest.", "The permittivities are PBEsol's, with its gap widened by 0.83 eV, as much as HSE06 widens it between PBEsol's edges. 1/ε∞ − 1/ε₀, together with the polar phonons' energy, sets how strongly those of long wavelength scatter. At shorter wavelengths the scattering keeps more of PBEsol's own screening.", "The Seebeck coefficient and the power factor are from a model with these carriers alone, in which the conductivity is a power of the energy, fitted to the Boltzmann equation's solution. The power factor is the highest within the doping that the model covers, at about 8 × 10¹⁹ per cm³. The model leaves out scattering by dopants, screening by their carriers, and phonon drag. In our tests on 19 samples of seven crystals, within the doping that it covers, it gave 0.3 to 1.4 times the measured Seebeck coefficients, and typically 0.8 times. It gave 1.2 to 6 times four measured power factors. With a third as many wavevectors the power factor is 30% higher, so it isn't converged. On that mesh the mobility changes the other way, so the difference comes from the model's fitted exponent or the density-of-states mass.", "With PBEsol's own bands (conductivity mass 0.73 mₑ) and electronic permittivity (8.4), the mobility would be about the same. With a third as many wavevectors for the carriers, the mobility is 15% lower, so a finer mesh would probably raise it further."]}, "run_times": {"this_property": ["ABINIT, PBEsol search for band valleys with its ground state (2 atoms, bands with spin–orbit coupling): 38 s on 32 vCPUs (Intel Xeon).", "ABINIT, PBEsol DFPT electron–phonon coupling with its ground state and iterative Boltzmann mobilities (2 atoms, 4×4×4 q-mesh, k-meshes up to 50×50×50 near the band edge, bands with spin–orbit coupling): 4.8 min on 32 vCPUs (Intel Xeon)."]}}